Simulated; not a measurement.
{"what": "The least recoil energy that knocks RuO off a surface, as in sputtering and in the ion step of plasma atomic layer etching", "surface": "bare Ru(0001), then modified (added O: 18 in the cell, or 23.8 per nm²)", "kick": "It's given to the group RuO, led by its Ru, along the outward normal. All its atoms get the same velocity, whereas a real collision usually hits one. Of a recoil of the Ru alone, only 86% would be the motion of the group as a whole, so its threshold could be quite different.", "series": "Other records change the material, its ending, the modifier, its coverage, the kicked atoms or the angle.", "method": "Born–Oppenheimer molecular dynamics in plane-wave PAW DFT, with r²SCAN in VASP, a cutoff of 400 eV and no dipole correction. It has a shifted 2×2 mesh, Gaussian smearing of 0.2 eV, whose free energy it follows, and the PAW files O and Ru.", "search": "The kicked atoms are given one common velocity, and the rest start still, at 0 K. Velocity Verlet moves them on VASP's forces, with no thermostat and a time step that keeps each move under about 0.1 Å. As bonds stretch, the electrons are solved again from spin-polarised starts, and a lower state is taken. A trial near the threshold then goes back to about where that state became the lower. The energy that it still gains is added to the outward motion of the kicked atoms and their ligands. A trial ends once the leading atom has turned back, or has come clear, with whatever it carries, by 2.5 Å more than the covalent radii's sum and at least 4 Å, or by 0.8 Å less once it's over the whole slab and pulled by under 0.2 eV/Å. One that does neither in 1.6 ps or 700 steps, or that nears the slab's next image, counts as not leaving. One that is clear counts as leaving if it has energy to spare. That is its kinetic energy along the normal, less the binding that remains and the numerical drift of the total energy, of which a hot molecule, or one with atoms that weren't kicked, is charged only its rise's share. The binding comes from the slab and the fragment calculated apart, each neutral and as it stands. Kicks are tried until one that takes it off and one that doesn't lie within 6%. That assumes that a stronger kick never does less, which can fail where the atom runs into others or can take them with it. Where that seemed likely, a weaker kick was tried too.", "limits": "This is one site and one direction, and counts only the first flight. What leaves is taken to be neutral, and the electrons stay in their lowest state that was found. Their total spin is free to change, which a real flight may be too quick for, and would then cost more. There are no vibrations, which would spread the threshold, and no spin–orbit coupling, which would lower it for a heavy open-shell atom. It isn't the ion energy at which sputtering begins, since an ion passes on only part of its energy, and that has to be turned outwards.", "check_against_measurements": "Three thresholds in r²SCAN were checked against electron-beam damage. A threshold's largest part is the energy to free an atom, which was checked by 24 elements' cohesive energies, without zero-point or spin–orbit terms. In r²SCAN those are a mean of 0.36 eV (6%) off, and the differences between elements 0.51 eV (25%), of which 94% have the right sign. The three thresholds meet the marks that were set beforehand, but those differences miss theirs, of 20%, so a comparison between elemental solids is rough. Ru's own cohesive energy is 6.36 eV, 5.7% under the measured one (Kittel, 2005). Its bonds to other elements weren't checked.", "slab": "Ru₆₀O₁₈, over 76 Å². The slab was cut from the bulk crystal, with 5 atomic layers. The lowest 2 are held at the bulk's places. The modified layer is the lowest, in r²SCAN+rVV10 in our DFT code, of those that learned potentials proposed after 22,365 trial structures. A plasma leaves a layer that is less ordered, and often thicker. Its lattice is r²SCAN+rVV10's, from our DFT code. Its free atoms were relaxed in r²SCAN in VASP, to a largest force of 0.04 eV/Å.", "threshold_in_r²SCAN": {"eV": 6.7, "between_eV": [6.668, 7.035], "found": "where the spare energy vanishes, by interpolation", "the_Ru_leaves_just_above_it_as": "RuO₃", "note": "After a kick of 6.668 eV, RuO₃ comes clear, but too slowly along the normal to get away. It then still has 1.4 eV of sideways motion, and wasn't followed further, so it might bounce off, and a kick under this threshold remove it in the end."}, "the_kicked_atoms": {"about": "In r²SCAN, before the kick. Bonds are judged by distance, up to 1.25 times the covalent radii's sum, but none is counted between a compound's cations, and only one for an H on a non-metal. Bader's charges scatter by about 0.1 e between like atoms.", "kicked_mass_Da": 117.1, "depth_of_the_Ru_under_the_highest_atom_Å": 1.11, "bonds_to_the_rest_Å": {"Ru–Ru": [3.09, 3.09, 3.55, 3.55], "Ru–O": [1.9, 1.9, 1.95, 1.95, 2.34]}, "bonds_within_the_group_Å": {"Ru–O": [1.66]}, "Bader_charges_e": {"the_kicked_Ru": 1.97, "the_whole_group": 1.48, "mean_of_the_atoms_that_hold_it": {"O": -0.76, "Ru": 1.17}}}, "frozen_removal_energy": {"about": "The energy to take the kicked atoms far away with every atom frozen, theirs and the slab's, as single points on the r²SCAN structure. The slab and the free atoms are each neutral, and each the lowest that a few starting spins led to. The other methods start from r²SCAN's electronic states, and only rVV10 has long-range dispersion. Nothing relaxes, so it's more than a desorption energy.", "eV": {"r²SCAN": 8.99, "r²SCAN+rVV10": 9.35, "PBEsol": 9.81, "RPBE": 7.59}, "the_methods": "agree that it costs energy", "spread_eV": 2.22, "spread_%_of_r²SCAN's": 24.7, "moments_in_r²SCAN_μB": {"free RuO": 4, "the slab that is left": 0.36}}, "trials_in_r²SCAN": [{"kick_eV": 6.668, "outcome": "RuO₃ comes clear, but would fall back", "after_fs": 405, "steps_calculated": 137, "highest_rise_of_the_group's_centre_Å": 4.36, "kinetic_energy_along_the_normal_eV": 0.11, "binding_that_remains_eV": 0.14, "spare_eV": -0.04, "drift_of_the_total_energy_%_of_the_kick": 0.5}, {"kick_eV": 7.035, "outcome": "RuO₃ leaves", "after_fs": 325, "steps_calculated": 111, "highest_rise_of_the_group's_centre_Å": 4.72, "kinetic_energy_along_the_normal_eV": 0.62, "binding_that_remains_eV": 0.1, "spare_eV": 0.46, "gained_by_changes_of_spin_state_eV": 0.01, "drift_of_the_total_energy_%_of_the_kick": 2.0}, {"kick_eV": 7.879, "outcome": "RuO₃ leaves", "after_fs": 263, "steps_calculated": 93, "highest_rise_of_the_group's_centre_Å": 4.93, "kinetic_energy_along_the_normal_eV": 1.43, "binding_that_remains_eV": 0.09, "spare_eV": 1.21, "gained_by_changes_of_spin_state_eV": 0.01, "drift_of_the_total_energy_%_of_the_kick": 2.8}, {"kick_eV": 12.89, "outcome": "RuO₃ leaves", "after_fs": 149, "steps_calculated": 73, "highest_rise_of_the_group's_centre_Å": 4.8, "kinetic_energy_along_the_normal_eV": 5.59, "binding_that_remains_eV": 0.1, "spare_eV": 5.28, "gained_by_changes_of_spin_state_eV": 0.01, "drift_of_the_total_energy_%_of_the_kick": 2.2}], "the_slowest_flight_that_left": {"about": "In r²SCAN, after the kick of 7.035 eV. The rise, the kinetic energy and the pull are along the normal, for the centre of mass of the kicked atoms with any ligands that hung on them, less any that have broken away. Their moment is that within the PAW spheres, which hold only part of it.", "columns": ["fs", "rise_Å", "kinetic_energy_eV", "the_cell's_potential_energy_eV", "pull_back_eV_per_Å", "moment_μB"], "rows": [[15.8, 0.52, 5.97, 1.01, 2.32, 0.0], [32.36, 1.02, 5.1, 1.61, 1.37, 0.54], [52.43, 1.58, 4.35, 1.99, 1.27, 0.39], [70.43, 2.05, 3.83, 2.5, 1.95, 0.42], [91.43, 2.51, 1.91, 3.25, 5.45, 0.39], [130.43, 3.02, 0.7, 3.92, 2.61, 0.19], [181.43, 3.52, 0.54, 4.34, 0.85, 0.02], [235.43, 4.02, 0.41, 4.25, -0.4, 0.0], [301.43, 4.51, 0.42, 4.41, -0.71, 0.01]], "hardest_pull_eV_per_Å": 5.45, "at_a_rise_of_Å": 2.51, "as_RuO₃_comes_clear": {"angle_from_the_normal_deg": 55, "kinetic_energy_of_its_sideways_motion_eV": 1.27, "kinetic_energy_of_its_rotation_and_vibration_eV": 0.38, "kinetic_energy_of_the_slab_eV": 0.53, "largest_move_of_an_atom_of_the_slab_Å": 0.41}}, "tests_of_the_method": {"The frozen removal energy in r²SCAN on a shifted 4×4 mesh": {"eV": 8.99, "difference_eV": 0.0, "difference_%": 0.0}}, "structure": {"about": "In Å, with atoms counted from 0.", "cell": [[9.343, 0.0, 0.0], [-4.671, 8.091, 0.0], [0.0, 0.0, 26.4]], "symbols": ["Ru", "Ru", "Ru", "Ru", "Ru", "Ru", "Ru", "Ru", "Ru", "Ru", "Ru", "Ru", "Ru", "Ru", "Ru", "Ru", "Ru", "Ru", "Ru", "Ru", "Ru", "Ru", "Ru", "Ru", "Ru", "Ru", "Ru", "Ru", "Ru", "Ru", "Ru", "Ru", "Ru", "Ru", "Ru", "Ru", "Ru", "Ru", "Ru", "Ru", "Ru", "Ru", "O", "O", "O", "Ru", "Ru", "Ru", "Ru", "Ru", "Ru", "Ru", "Ru", "Ru", "Ru", "Ru", "Ru", "Ru", "Ru", "Ru", "Ru", "Ru", "Ru", "O", "O", "O", "O", "O", "O", "O", "O", "O", "O", "O", "O", "O", "O", "O"], "positions": [[-1.557, 5.394, 2.0], [3.114, 0.0, 2.0], [0.779, 1.348, 2.0], [0.779, 4.045, 2.0], [0.779, 6.742, 2.0], [3.114, 2.697, 2.0], [3.114, 5.394, 2.0], [7.786, 0.0, 2.0], [5.45, 1.348, 2.0], [5.45, 4.045, 2.0], [-3.893, 6.742, 2.0], [-1.557, 2.697, 2.0], [-0.779, 4.045, 4.126], [-0.779, 6.742, 4.126], [1.557, 0.0, 4.126], [1.557, 2.697, 4.126], [1.557, 5.394, 4.126], [3.893, 1.348, 4.126], [3.893, 4.045, 4.126], [3.893, 6.742, 4.126], [6.228, 0.0, 4.126], [6.228, 2.697, 4.126], [-3.114, 5.394, 4.126], [-0.779, 1.348, 4.126], [-1.558, 5.402, 6.26], [3.126, 0.008, 6.224], [0.762, 6.723, 6.252], [3.112, 5.375, 6.256], [7.776, -0.01, 6.223], [-3.892, 6.758, 6.251], [-0.776, 4.057, 8.429], [-0.73, 6.689, 8.391], [1.501, 5.436, 8.447], [3.938, 4.096, 8.395], [3.898, 6.736, 8.432], [-3.17, 5.352, 8.441], [-2.442, 6.732, 10.83], [1.77, 1.347, 13.317], [-0.088, 8.219, 12.974], [2.224, 6.74, 10.615], [6.867, 1.348, 10.508], [-4.782, 8.124, 10.611], [6.05, 0.037, 11.695], [-0.804, 6.737, 11.91], [1.458, 5.467, 11.922], [0.785, 1.347, 6.272], [5.451, -4.064, 6.252], [3.126, 2.682, 6.222], [5.449, 1.345, 6.238], [10.104, -4.029, 6.251], [-1.569, 2.697, 6.221], [1.453, -0.018, 8.407], [1.456, 2.714, 8.412], [4.0, 1.352, 8.368], [6.268, -0.002, 8.342], [6.271, 2.699, 8.341], [-0.761, 1.343, 8.418], [-0.111, 2.667, 10.614], [4.628, -2.671, 10.649], [2.226, 4.056, 10.832], [4.582, 2.57, 12.971], [9.296, -2.719, 10.648], [-2.448, 4.051, 10.611], [8.536, -4.04, 11.907], [1.331, 2.677, 11.954], [3.781, -4.047, 11.816], [2.969, 2.668, 13.956], [3.11, 2.701, 9.563], [-1.56, 8.081, 9.551], [5.458, 1.351, 14.158], [0.538, 1.348, 14.431], [-3.334, 8.117, 11.948], [3.784, 6.748, 11.818], [2.97, 0.028, 13.958], [-5.638, 9.44, 11.794], [6.049, 2.661, 11.69], [6.127, 5.323, 11.918], [3.602, 1.348, 11.866]], "held_atoms": [0, 1, 2, 3, 4, 5, 6, 7, 8, 9, 10, 11, 12, 13, 14, 15, 16, 17, 18, 19, 20, 21, 22, 23], "kicked_atoms": [37, 70], "direction_of_the_kick": [0, 0, 1], "moves_of_over_0.2_Å_by_the_end_of_the_trial_at_7.035_eV": {"Ru 37": [3.28, 0.0, 4.79], "O 66": [1.22, 0.16, 4.0], "O 69": [-0.4, 0.0, 0.09], "O 70": [6.1, -0.01, 4.27], "O 73": [1.2, -0.16, 3.97]}}, "run_times": ["r²SCAN relaxation in VASP (78 atoms): 4,644 s on 32 vCPUs (AMD EPYC).", "single point in VASP (r²SCAN), 8 runs (74 to 78 atoms): 885 to 7,951 s each on 32 vCPUs (AMD EPYC, Intel Xeon).", "single points of a free atom or molecule in VASP, in several spin states (r²SCAN), 5 runs (2 to 4 atoms): 91 to 233 s each on 16 vCPUs (AMD EPYC, Intel Xeon).", "a leg of a r²SCAN trajectory in VASP, 26 runs (78 atoms): 3,095 to 11,160 s each on 32 vCPUs (AMD EPYC, Intel Xeon).", "single points in VASP (r²SCAN, r²SCAN+rVV10, PBEsol, RPBE), 2 runs (76 to 78 atoms): 1,010 to 1,334 s each on 32 vCPUs (AMD EPYC).", "single points of a free atom or molecule in VASP, in several spin states (r²SCAN, r²SCAN+rVV10, PBEsol, RPBE) (2 atoms): 256 s on 16 vCPUs (Intel Xeon).", "r²SCAN single point in VASP, with Bader's charges by critic2 (78 atoms): 1,413 s on 32 vCPUs (AMD EPYC)."]}